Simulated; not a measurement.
{"material": "amorphous Hf₅₇Al₂₃Mg₂₀ oxide", "nominal_atomic_percent": {"Al": 8.57, "Hf": 21.23, "Mg": 7.45, "O": 62.76}, "how_its_cells_were_made": "The learned potential PET-MAD-S 1.6 cooled 6 melts of about 98 atoms (starting temperature 4000 to 4400 K) at 89 to 96 K/ps, with its pressure corrected to DFT's, to 45% of their starting temperature, and then to 300 K in a few ps. VASP, in r²SCAN+rVV10 without spin, then relaxed each glass's atoms and volume at 0 K. Springs kept the hot anions from pairing. So fast a quench leaves more disorder than a real glass has, and the composition may really crystallise or unmix.", "cell": "Number 1 of 6. One cell's values scatter about the glass's.", "atoms_in_the_cell": {"Al": 8, "Hf": 21, "Mg": 7, "O": 61}, "structure": {"method": "A learned potential's quench, last relaxed in r²SCAN+rVV10 by our DFT code.", "cubic_cell_side_angstrom": 10.473, "positions_angstrom": {"Al": [[7.2, 2.24, 9.73], [0.81, 6.23, 8.6], [1.29, 9.15, 8.12], [3.86, 3.94, 0.51], [4.27, 1.93, 4.21], [8.44, 1.45, 1.94], [0.38, 4.96, 6.01], [4.58, 3.75, 8.39]], "Hf": [[0.51, 10.47, 0.27], [0.25, 2.99, 8.34], [8.6, 2.6, 5.23], [4.07, 7.68, 2.93], [7.58, 4.55, 7.8], [4.05, 9.53, 5.76], [2.39, 10.45, 2.8], [8.91, 7.62, 9.5], [8.87, 7.85, 6.23], [3.99, 6.67, 8.31], [3.57, 0.97, 8.64], [9.32, 4.57, 0.38], [1.54, 1.24, 5.73], [9.01, 0.21, 7.76], [3.06, 4.57, 3.78], [5.37, 0.28, 1.39], [7.65, 7.85, 2.41], [9.26, 5.35, 3.49], [7.05, 10.09, 4.56], [6.19, 4.91, 2.94], [5.9, 6.81, 5.66]], "Mg": [[0.98, 3.14, 1.55], [6.13, 9.41, 8.8], [6.27, 6.29, 0.17], [0.84, 6.92, 1.55], [1.48, 7.14, 4.48], [10.08, 9.51, 3.06], [6.11, 1.45, 6.89]], "O": [[9.45, 4.16, 7.01], [6.21, 3.54, 9.05], [8.63, 3.27, 9.31], [1.88, 2.01, 7.69], [4.68, 5.94, 4.14], [4.43, 2.37, 7.33], [2.76, 3.92, 1.87], [5.3, 8.59, 4.33], [3.84, 2.57, 9.87], [8.14, 1.28, 3.68], [7.9, 0.64, 6.12], [9.64, 7.4, 2.54], [0.63, 3.73, 10.12], [6.76, 9.73, 2.49], [2.05, 7.49, 8.37], [10.22, 3.87, 4.65], [4.89, 10.25, 7.46], [7.3, 6.5, 4.02], [0.14, 5.0, 2.07], [8.04, 8.85, 8.19], [1.23, 4.83, 7.65], [10.12, 1.12, 9.18], [0.05, 6.34, 10.23], [9.86, 6.85, 7.78], [8.69, 8.9, 4.3], [10.1, 6.49, 5.14], [7.94, 5.74, 9.55], [10.44, 8.94, 9.48], [10.3, 9.29, 6.88], [5.4, 4.55, 1.13], [3.71, 5.03, 9.49], [7.24, 0.88, 8.64], [9.33, 0.01, 1.48], [5.76, 6.97, 1.99], [5.19, 5.27, 7.32], [7.12, 3.12, 6.44], [10.11, 1.7, 6.51], [2.59, 2.79, 4.68], [1.94, 5.42, 5.2], [4.93, 3.53, 3.82], [2.1, 10.22, 9.37], [1.17, 9.09, 1.76], [2.7, 8.61, 4.25], [4.96, 0.07, 9.99], [1.57, 1.24, 1.45], [3.92, 9.32, 1.83], [5.34, 7.55, 9.3], [4.14, 1.32, 2.5], [7.96, 5.48, 1.75], [6.91, 8.56, 6.04], [7.77, 3.96, 3.86], [7.6, 8.06, 0.43], [0.74, 0.32, 4.07], [3.19, 0.52, 4.66], [2.43, 6.49, 2.73], [7.58, 6.22, 6.65], [2.3, 10.02, 6.81], [4.22, 7.62, 6.53], [9.37, 2.86, 1.52], [6.96, 1.65, 0.92], [5.5, 0.87, 5.03]]}}, "density": {"method": "The volume that VASP's r²SCAN+rVV10 gave after the learned potential's quench.", "known_error": "It was 4% from the measured density (root mean square) in 45 oxide glasses and dense films.", "g_per_cm3": 7.39}, "thermal_conductivity": {"method": "Calculated by the harmonic theory of Allen and Feldman, in r²SCAN+rVV10 without spin, by our plane-wave PAW DFT code. That relaxed the cell's atoms again at its volume, to 0.003 eV/Å, and found its force constants by perturbation theory, at 500 eV and Γ. They were interpolated to 4×4×4 wavevectors, with the long-ranged forces of the Born charges. A mode's diffusivity sums its couplings to the others by the heat flux, and we gave that sum's delta function a Gaussian's standard deviation of 1.3 meV, which is four spacings of the lower half of the modes. The modes have Bose–Einstein statistics, and the structure is frozen at every temperature. Anharmonicity, the long free paths of sound waves, any electrons' heat and a film's interfaces are left out.", "known_error": "It usually reads low, and it failed its check on films. For about 55 bulk oxide glasses at room temperature, it gave a median 0.8 of the measured value, and 0.65 to 1.1 for eight in ten. About a quarter of those were measured as diffusivities, which we multiplied by our own heat capacities. For 19 oxide and nitride films the median was 0.8 too, but that range was 0.5 to 1.6, and it predicted the changes between one laboratory's films no better than assuming none. In–Zn and In–Ga–Zn oxides read 0.45 to 0.75, and no oxide of Hf or Zr could be checked. Other temperatures are nearly unchecked, and the cold values can be much lower still, as Si₃N₄'s was at 100 K.", "at_300_k_w_per_m_k": 0.855, "along_x_y_and_z_at_300_k_w_per_m_k": [0.805, 0.876, 0.882], "by_temperature_w_per_m_k": {"100 K": 0.377, "150 K": 0.547, "200 K": 0.682, "250 K": 0.782, "300 K": 0.855, "400 K": 0.946, "500 K": 0.998, "600 K": 1.03}}, "dielectric_response": {"method": "Perturbation theory in r²SCAN+rVV10 by our DFT code, on a shifted 2×2×2 mesh, with the ions' part from the harmonic modes at Γ. One soft mode can dominate that part in a cell.", "known_error": "These weren't themselves checked against measurements. In 356 oxide cells both constants were a median 2% above those of a method in VASP, whose static constant erred by about 25% against measured oxides. That one was 1.6 to 1.8 times too high for five of nine films with much La or Zr, and only 0.4 to 0.6 of the four highest measured constants, those of Nb₂O₅, SrTa₂O₆, LaLuO₃ and a bismuth borate.", "electronic_dielectric_constant": 3.79, "static_dielectric_constant": 14.2, "mean_born_charges_e": {"Al": 2.98, "Hf": 4.74, "Mg": 2.15, "O": -2.27}}, "run_times": ["r²SCAN+rVV10 relaxation, perturbation theory with a field and Allen–Feldman sums in our DFT code (97 atoms): 749 s on 16 vCPUs (AMD EPYC)."]}